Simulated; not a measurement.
{"formula": "Co2TiSn", "space_group": "Fm-3m", "property": "a calculation that gave no result", "of": "relaxed structure and ground state", "method": {"name": "OFR2", "program": "VASP 6.6.1", "in_general": "The crystal is relaxed with density functional theory in VASP, a plane-wave PAW code, using OFR2, a meta-GGA functional that takes the density's Laplacian in place of the orbitals' kinetic energy, with spin. DFT starts from a learned potential's guess (PET-MAD or PET-OMat) where that lies near the starting structure, and from the starting structure too where the guess goes far. A few collinear magnetic orders are tried wherever a moment survives, and the relaxation keeps the starting symmetry unless such an order lowers it. All this is at 0 K, for perfectly ordered crystals, without zero-point energy, spin–orbit coupling, a Hubbard U or long-range dispersion forces. VASP gives the energies, forces and stresses, and our own optimiser moves the atoms and the cell, with the stress corrected for the finite cutoff. In our tests 14 of 17 magnets with up to four atoms gave a result, for 4 to 38 core-hours each, and most larger ones hadn't after three hours on 16 CPUs. Its stress missed its energy's slope by enough to move the volumes of elemental H, Mn and Fe by 4 to 5%, and its forces on Zr were noisy by up to 0.08 eV/Å. Two elements that it doesn't take here converged in it to energies that seem too low by over 0.1 eV per atom, and a compound could do the same."}, "notes": ["Its times may leave out other runs that it had begun."], "structure": {"relaxed_in": null, "starting_structure": "a measured one from the Crystallography Open Database", "before_relaxation": {"space_group": "Fm-3m", "cell": {"a": 6.076}, "sites": [["Co", "8c", 0.25, 0.25, 0.25], ["Ti", "4a", 0, 0, 0], ["Sn", "4b", 0.5, 0.5, 0.5]]}}, "notes_on_the_results": {"notes": ["The electrons did not reach self-consistency."]}, "run_times": {"this_calculation": ["VASP, OFR2 single point, 9 runs (light settings): from 37 s (4 atoms, 432 k-points) to 8.0 min (8 atoms, 216 k-points, spin-polarised) on 4 vCPUs, summing to 34 min.", "VASP, OFR2 single point, 2 runs (spin-polarised): 9.2 min (16 atoms, 128 k-points, light settings) and 29 min (8 atoms, 400 k-points) on 16 vCPUs.", "The learned potential PET-OMat, finite-difference Hessian to precondition DFT's relaxation, 4 runs: from 9 s to 11 s (both of those: 4 atoms) on 4 vCPUs, summing to 39 s.", "VASP, OFR2 relaxation (4 atoms, 7×7×7 k-mesh, spin-polarised, 2 steps): 7.8 min on 16 vCPUs (Intel Xeon).", "VASP, OFR2 relaxation, with its SCF unconverged, 5 runs (spin-polarised): from 24 min (4 atoms, 2,000 k-points) to 95 min (8 atoms, 245 k-points) on 16 vCPUs, summing to 4.5 h.", "VASP, check of an input that wasn't run, unfinished, 3 runs: 2 to 6 s each on 16 vCPUs (AMD EPYC), summing to 10 s.", "VASP, OFR2 relaxation, unconverged (4 atoms, 2,000 k-points, spin-polarised, 26 steps): 1.9 h on 16 vCPUs (AMD EPYC).", "Together these used 116 vCPU-hours."]}}